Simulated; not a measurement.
{"formula": "AuSn4", "space_group": "Ccce", "property": "orbital make-up of the electronic states", "method": {"name": "r²SCAN, with Löwdin's projections of the states", "program": "our DFT code", "known_error": "In our tests on 61 crystals, our DFT code and VASP agreed within 0.05 eV on a centre and 1 point on a share nine times in ten, but another choice of orbitals often changes a share by 10 to 60% of itself, and typically moves a centre by 0.1 eV, or by 0.3 for an early metal's d and 0.7 for a metal's p."}, "notes": ["Our DFT code projects the states on free atoms' orbitals, made orthogonal by Löwdin's method, and our own script averages over energy, so counts and shares are approximate.", "A shell's centre is the mean energy of the middle 80% of its filled states, over all its element's atoms, and its marks are the means around their 10% and 90% points. Its count includes its share of the bonds, so a formally empty shell has one too.", "Energies are from the Fermi level, and states are counted down to −12 eV, or −17 for Sn 5s and Sn 5p. A shell may have gaps between its marks, so its centre is a mean and needn't be a level. Weight in a distant band can pull a mark far out, and the centre too.", "Densities of states are of both spins, and are converged to about 5%, except beside narrow peaks and in dips. Those at the Fermi level are averaged over about 0.1 eV, so beside a steep edge they take in its tail.", "The rest of the states lies in shells that aren't named, such as most elements' outer s, or in no orbital, as between the atoms. Most metals' empty p shells aren't projected on, so their neighbours' counts and shares take in part of that weight.", "These states are calculated without spin–orbit coupling, which would split Au 5d and Sn 5p.", "The remaining notes are on the crystal's structure and ground state.", "r²SCAN puts grey tin, the reference for Sn, about 0.1 eV per atom too far below white tin, the metal (against the real difference in Mehl et al., arXiv:2010.07168). So a metal's formation energy can be about 0.1 eV too high for each Sn atom, as our fit to measured intermetallics also finds, with a wide scatter. That changes its energy above the hull only where elemental Sn is a competing phase."], "values": {"filled_shells": {"Au 5d": {"electrons_per_atom": 9.5, "centre_eV": -5.47, "lower_mark_eV": -6.8, "upper_mark_eV": -4.1}, "Sn 5s": {"electrons_per_atom": 1.6, "centre_eV": -6.91, "lower_mark_eV": -10.0, "upper_mark_eV": -2.0}, "Sn 5p": {"electrons_per_atom": 2.4, "centre_eV": -3.42, "lower_mark_eV": -8.3, "upper_mark_eV": -0.7}}, "states_at_the_fermi_level_per_eV_per_atom": 0.43, "mean_states_per_eV_per_atom_in_ranges_from_the_fermi_level": {"−1.5 to 0 eV": 0.44, "−0.3 to 0 eV": 0.39, "0 to 0.3 eV": 0.4, "0 to 1.5 eV": 0.45}, "shares_at_the_fermi_level_percent": {"Sn 5p": 70, "Sn 5s": 18, "Au 5d": 5, "the rest": 6}, "states_at_the_fermi_level_per_eV_per_atom_of_its_element": {"Au 5d": 0.1, "Sn 5s": 0.099, "Sn 5p": 0.38}}, "structure": {"origin_choice": 2, "cell": {"a": 6.574, "b": 11.858, "c": 6.539}, "sites": [["Au", "4a", 0, 0.25, 0.25], ["Sn", "16i", 0.1649, 0.1194, 0.5852]], "relaxed_in": "r²SCAN", "starting_structure": "a calculated one from the Materials Project"}, "ground_state": {"method": "r²SCAN", "program": "our DFT code", "energy_above_hull_meV_per_atom": 80, "magnetic_order": "none"}, "notes_on_the_results": {"notes": ["Within 1.5 eV of the Fermi level the density of states, per eV and atom and averaged over about 0.1 eV, is highest (0.57) at +1.20 eV. Within 1.5 eV of the Fermi level it is lowest (0.32) at +0.35 eV."]}, "run_times": {"this_property": ["Our DFT code, r²SCAN single point with density of states (10 atoms, 6×6×6 k-mesh, 1,440-point k-mesh for the density of states): 20 s on 16 vCPUs (AMD EPYC)."]}}